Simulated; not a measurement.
{"formula": "PdAsSe4", "space_group": "P2/m", "property": "orbital make-up of the electronic states", "method": {"name": "r²SCAN+rVV10, with Löwdin's projections of the states", "program": "our DFT code", "known_error": "In our tests on 61 crystals, our DFT code and VASP agreed within 0.05 eV on a centre and 1 point on a share nine times in ten, but another choice of orbitals often changes a share by 10 to 60% of itself, and typically moves a centre by 0.1 eV, or by 0.3 for an early metal's d and 0.7 for a metal's p."}, "notes": ["Our DFT code projects the states on free atoms' orbitals, made orthogonal by Löwdin's method, and our own script averages over energy, so counts and shares are approximate.", "A shell's centre is the mean energy of the middle 80% of its filled states, over all its element's atoms, and its marks are the means around their 10% and 90% points. Its count includes its share of the bonds, so a formally empty shell has one too.", "Energies are from the Fermi level, and states are counted down to −12 eV, or −17 for As 4s, As 4p and Se 4p. A shell may have gaps between its marks, so its centre is a mean and needn't be a level. Weight in a distant band can pull a mark far out, and the centre too.", "Densities of states are of both spins, and are converged to about 5%, except beside narrow peaks and in dips. Those at the Fermi level are averaged over about 0.1 eV, so beside a steep edge they take in its tail.", "The rest of the states lies in shells that aren't named, such as most elements' outer s, or in no orbital, as between the atoms. Most metals' empty p shells aren't projected on, so their neighbours' counts and shares take in part of that weight.", "These states are calculated without spin–orbit coupling, which would split Se 4p."], "values": {"filled_shells": {"Pd 4d": {"electrons_per_atom": 8.7, "centre_eV": -4.2, "lower_mark_eV": -5.6, "upper_mark_eV": -2.4}, "As 4s": {"electrons_per_atom": 1.7, "centre_eV": -11.33, "lower_mark_eV": -15.5, "upper_mark_eV": -4.3}, "As 4p": {"electrons_per_atom": 2.8, "centre_eV": null, "lower_mark_eV": null, "upper_mark_eV": -2.4}, "Se 4p": {"electrons_per_atom": 4.3, "centre_eV": -3.16, "lower_mark_eV": -6.1, "upper_mark_eV": -0.9}}, "states_at_the_fermi_level_per_eV_per_atom": 0.43, "mean_states_per_eV_per_atom_in_ranges_from_the_fermi_level": {"−1.5 to 0 eV": 0.51, "−0.3 to 0 eV": 0.36, "0 to 0.3 eV": 0.4, "0 to 1.5 eV": 0.54}, "shares_at_the_fermi_level_percent": {"Se 4p": 69, "Pd 4d": 14, "As 4s": 11, "As 4p": 2, "the rest": 4}, "states_at_the_fermi_level_per_eV_per_atom_of_its_element": {"Pd 4d": 0.37, "As 4s": 0.27, "As 4p": 0.043, "Se 4p": 0.45}}, "structure": {"cell": {"a": 6.233, "b": 3.616, "c": 6.227, "beta": 109.54}, "sites": [["Pd", "1a", 0, 0, 0], ["As", "1e", 0.5, 0.5, 0], ["Se", "2m", 0.2382, 0, 0.7439], ["Se", "2n", 0.2422, 0.5, 0.2457]], "relaxed_in": "r²SCAN+rVV10", "starting_structure": "a calculated one from the Alexandria database"}, "ground_state": {"method": "r²SCAN+rVV10", "program": "our DFT code", "energy_above_hull_meV_per_atom": 54, "magnetic_order": "none"}, "notes_on_the_results": {"notes": ["Part of As 4p lies far down, among the s bands, which pull its lower mark down to −13.5 eV, and can pull its centre too, which comes out at −5.54 eV, so neither is given as a value.", "Within 1.5 eV of the Fermi level the density of states, per eV and atom and averaged over about 0.1 eV, is highest (0.81) at +1.30 eV. It stays above half of that from +0.38 to +1.48 eV. Within 1.5 eV of the Fermi level it is lowest (0.21) at −0.40 eV."]}, "run_times": {"this_property": ["Our DFT code, r²SCAN+rVV10 single point with density of states (6 atoms, 360 k-points, 2,178-point k-mesh for the density of states): 38 s on 16 vCPUs (Intel Xeon)."]}}